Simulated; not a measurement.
{"formula": "Mo3Te2Se4", "space_group": "P3m1", "property": "infrared spectrum", "method": {"name": "r²SCAN+rVV10, from the harmonic vibrations at Γ and the Born charges, with the response to a field in r²SCAN", "program": "dft", "known_error": "In our tests of r²SCAN on 200 measured infrared and Raman lines of 41 crystals, half of the frequencies were within 1.6% and nine in ten within 7%, soft ones worst, but no intensity was compared with a measurement."}, "notes": ["By symmetry, the optical modes are 8A1 + 8E, seen in both Raman and infrared spectra.", "Only a few kinds of bond are examined in naming a mode's motion, so it may also stretch others.", "The lines are at their harmonic, transverse frequencies. Stability away from Γ wasn't calculated. Intensities are areas, averaged over directions and for a mole of the formula as it's written. A relative one has the largest as 100. Brackets give the direction of the field that is absorbed. Only the main shares of the kinetic energy are given.", "The values leave out spin–orbit coupling.", "The remaining notes are on the crystal's structure and ground state.", "Without spin–orbit coupling, a narrow gap in r²SCAN+rVV10 of a compound of Sb, Te, Hg or Tl can be too wide as well as too narrow."], "caution": "Some of these results are doubtful; see the notes after them.", "structure": {"cell": {"a": 3.378, "c": 20.849}, "sites": [["Mo", "1a", 0, 0, 0], ["Mo", "1a", 0, 0, 0.3601], ["Mo", "1b", "1/3", "2/3", 0.6709], ["Te", "1b", "1/3", "2/3", 0.0891], ["Te", "1b", "1/3", "2/3", 0.9109], ["Se", "1a", 0, 0, 0.5925], ["Se", "1a", 0, 0, 0.7493], ["Se", "1b", "1/3", "2/3", 0.2817], ["Se", "1b", "1/3", "2/3", 0.4384]], "relaxed_in": "r²SCAN+rVV10", "starting_structure": "a calculated one from the Alexandria database"}, "values": {"infrared_active_lines": 16, "strongest_line_cm-1": 242, "its_intensity_km_per_mol": 292, "total_intensity_km_per_mol": 475, "highest_polar_longitudinal_frequency_cm-1": 347, "lines": [{"frequency_cm-1": 4, "symmetry": "E (⊥ c)", "relative_intensity": 0, "raman_active": true, "kinetic_energy": "Se 35%, Mo 33%, Te 32%"}, {"frequency_cm-1": 21, "symmetry": "E (⊥ c)", "relative_intensity": 0, "raman_active": true, "kinetic_energy": "Se 53%, Mo 36%"}, {"frequency_cm-1": 30, "symmetry": "A1 (∥ c)", "relative_intensity": 0, "raman_active": true, "kinetic_energy": "Te 40%, Mo 32%, Se 28%"}, {"frequency_cm-1": 37, "symmetry": "A1 (∥ c)", "relative_intensity": 0, "raman_active": true, "kinetic_energy": "Se 59%, Mo 38%"}, {"frequency_cm-1": 120, "symmetry": "E (⊥ c)", "relative_intensity": 0, "raman_active": true, "kinetic_energy": "Te 100%"}, {"frequency_cm-1": 164, "symmetry": "E (⊥ c)", "relative_intensity": 0, "raman_active": true, "kinetic_energy": "Se 100%"}, {"frequency_cm-1": 165, "symmetry": "E (⊥ c)", "relative_intensity": 0, "raman_active": true, "kinetic_energy": "Se 100%"}, {"frequency_cm-1": 177, "symmetry": "A1 (∥ c)", "relative_intensity": 0, "raman_active": true, "kinetic_energy": "Te 100%", "motion": "stretches Mo–Te"}, {"frequency_cm-1": 242, "symmetry": "E (⊥ c)", "relative_intensity": 100, "raman_active": true, "kinetic_energy": "Mo 73%, Te 27%", "motion": "stretches Mo–Te"}, {"frequency_cm-1": 242, "symmetry": "A1 (∥ c)", "relative_intensity": 0, "raman_active": true, "kinetic_energy": "Se 100%", "motion": "stretches Mo–Se"}, {"frequency_cm-1": 245, "symmetry": "A1 (∥ c)", "relative_intensity": 0, "raman_active": true, "kinetic_energy": "Se 100%", "motion": "stretches Mo–Se"}, {"frequency_cm-1": 278, "symmetry": "E (⊥ c)", "relative_intensity": 20, "raman_active": true, "kinetic_energy": "Mo 62%, Se 38%", "motion": "stretches Mo–Se"}, {"frequency_cm-1": 279, "symmetry": "E (⊥ c)", "relative_intensity": 33, "raman_active": true, "kinetic_energy": "Mo 62%, Se 38%", "motion": "stretches Mo–Se"}, {"frequency_cm-1": 296, "symmetry": "A1 (∥ c)", "relative_intensity": 3, "raman_active": true, "kinetic_energy": "Mo 73%, Te 27%", "motion": "stretches Mo–Te"}, {"frequency_cm-1": 346, "symmetry": "A1 (∥ c)", "relative_intensity": 7, "raman_active": true, "kinetic_energy": "Mo 62%, Se 38%", "motion": "stretches Mo–Se"}, {"frequency_cm-1": 347, "symmetry": "A1 (∥ c)", "relative_intensity": 0, "raman_active": true, "kinetic_energy": "Mo 62%, Se 38%", "motion": "stretches Mo–Se"}]}, "ground_state": {"method": "r²SCAN+rVV10", "program": "dft", "energy_above_hull_meV_per_atom": 37, "magnetic_order": "none"}, "notes_on_the_results": {"notes": ["The Born charges, as means over directions and each element's atoms, are −1.66 for Mo, 1.20 for Te and 0.65 for Se. A line's dipole needn't follow from the mean Born charges, since their principal values run from −3.24 to −0.73 for Mo and from 0.35 to 1.62 for Te.", "The lowest vibration at Γ, at 4 cm⁻¹, is too near zero to tell whether the crystal would distort.", "In this method a strain lowers the structure's energy, so it is mechanically unstable, and these values are for it undistorted."]}, "run_times": {"this_property": ["r²SCAN+rVV10 finite-difference Γ-point phonons with their ground state (9 atoms, 242 k-points): 2.9 min on 16 vCPUs (Intel Xeon).", "r²SCAN DFPT permittivity and Born charges with their ground state (9 atoms, 242 k-points, further k-points of its own for the field's response): 64 s on 16 vCPUs (Intel Xeon).", "Together these used 64 vCPU-minutes."]}}